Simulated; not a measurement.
{"material": "amorphous SiO₂/largely crystalline HfO₂ with an oxide layer of 50% Ce and 50% Gd", "family": "dipole layers between amorphous silica and largely crystalline hafnia", "design": {"dopant": "Ce", "codopant": "Gd", "share": 50}, "added_cations_1e14_per_cm2": {"Ce": 3.63, "Gd": 3.63}, "method": "Learned potentials made this structure. NEP89 quenched the two films, and PET-MAD relaxed them, and then, with every mass set to 25 u, melted the middle of the stack at 5000 K, held it at 3200 K for 4.5 ps, cooled it to 1400 K in 9 ps and then to 100 K, and relaxed it. r²SCAN in VASP at 420 eV (PAW, Γ point, dipole correction) then relaxed it for up to 12 steps, towards 0.12 eV/Å. Atoms tagged 0 stayed where the potentials put them, and those tagged 2 moved as one body. A threshold shift is the vacuum step of a blank, which is the same stack with a layer of HfO₂, less this stack's. The learned potential is poor for open 4f shells, so it melted Y in place of Gd, and only the DFT relaxation tells the two apart. There Gd is trivalent, with its 4f electrons held in the core, so their levels are left out of the gap. Our DFT code has no PAW file of Eu, Gd or Yb with 4f in the core, so VASP calculated these cells. The undoped ones are our DFT code's.", "check_against_measurements": "This method missed its check: for six elements, differences between mean shifts were 0.32 V off, where 0.25 was allowed and predicting no change gives 0.44. That supports a large change's direction, and not its size. The other quantities are unchecked. No measured shift was compared for Ce. Measured with Gd alone, in other stacks: about −0.35 V from a cap of unknown dose, though +0.11 V without the gate's silicon overlayer (Caraveo-Frescas et al., Applied Physics Letters, 2012).", "limits": "There is no silicon channel, gate metal or fixed charge, and the layer was put at the interface by hand. The potentials have no explicit long-range electrostatics. PET-MAD's energies favour large dipoles more than r²SCAN's do, so it probably exaggerates differences between layers. The slab's free faces can set its gap. The melt's height is fixed by an assumed volume for each oxide, which the added thickness mostly repeats.", "note": "This is one small glass. Its step scatters from glass to glass by 0.6 to 1.2 V, depending on the layer, so only the mean of many is a prediction. A state's shares are of its weight inside VASP's PAW spheres, and another division would give other shares.", "zero_of_the_shifts": "The blank only adds HfO₂ to HfO₂, which should shift nothing, yet its vacuum step lies 0.26 ± 0.05 V from that of the stack with no layer, for an unknown cause. So the zero of these shifts is unsure by about that much, and those from the blank were mostly more negative than the measured ones.", "threshold_shift_of_all_cells_V": {"mean": -0.372, "standard_error": 0.061, "cells": 125, "mean_from_the_stack_with_no_layer": -0.116}, "r2SCAN": {"vacuum_step_hafnia_less_silica_eV": 0.005, "slab_gap_eV": 0.525, "highest_filled_state_shares": {"O": 0.95, "Si": 0.0, "Hf": 0.05, "Gd": 0.0, "Ce": 0.0}, "lowest_empty_state_shares": {"O": 0.02, "Si": 0.0, "Hf": 0.0, "Gd": 0.0, "Ce": 0.98}, "threshold_shift_V": -1.911, "largest_force_left_eV_per_angstrom": 0.747, "dopants": {"Ce": {"effective_coordination_number": 3.92, "oxygen_bond_angstrom": 2.174, "share_of_its_oxygens_on_Si": 0.5, "share_of_its_oxygens_on_Hf": 0.39}, "Gd": {"effective_coordination_number": 4.59, "oxygen_bond_angstrom": 2.233, "share_of_its_oxygens_on_Si": 0.6, "share_of_its_oxygens_on_Hf": 0.27}}, "Si_O_Si_bridges": 41, "oxygens_on_one_Si": 14, "O_O_bonds": 0}, "structure_from_the_learned_potentials": {"cell_angstrom": [10.5, 10.5, 30.0], "elements": "O O O O O Si O Si O O O O Si O Si O Si O Si O O O O Si O Si Si Si O Si O O O Si O Si Si O Si Si O O Si O O Si O Si O O O O O O O Si Si O O O O Si O O O O O O Si O O Si O Hf O O O O Hf Hf O O Hf O O Hf O O Hf O Hf O O O O O Hf O Hf O O O O O O O Hf O O O Hf Hf Hf O O Hf O Hf Hf O O O Hf Hf Hf O O O O O O Hf Hf Hf O O Hf O O O O O O Hf O O O O O O O Gd Ce Gd Gd O O Ce Ce O O Gd O O Ce O", "tags": "0001011101010110011000000001011011100000001011011100110001011111101111011222212112112211212122221211222212212112211212122211112221121112111112121111111111111111111111", "positions_angstrom": [[1.98, 3.914, 8.202], [7.871, 2.614, 8.32], [5.545, 5.747, 6.824], [4.317, 6.832, 9.163], [4.013, 0.08, 6.244], [5.86, 9.621, 11.911], [5.885, 5.296, 10.686], [9.731, 4.635, 11.476], [9.98, 6.447, 5.443], [3.389, 5.203, 18.884], [4.756, 4.007, 8.592], [8.995, 1.149, 10.433], [0.583, 4.335, 8.932], [9.578, 9.923, 12.592], [6.736, 8.028, 14.403], [0.914, 9.46, 9.182], [7.845, 2.907, 6.705], [3.468, 1.77, 13.46], [2.31, 10.24, 9.76], [8.814, 4.104, 6.184], [8.344, 1.584, 5.87], [6.611, 7.559, 8.502], [1.002, 4.284, 5.789], [5.262, 9.753, 6.86], [1.362, 9.98, 6.668], [8.335, 0.04, 6.392], [10.143, 5.045, 6.283], [3.189, 0.446, 12.497], [5.351, 8.254, 6.237], [9.526, 9.124, 14.031], [6.223, 6.49, 14.23], [2.798, 0.661, 8.496], [8.958, 5.828, 12.131], [8.634, 0.584, 11.929], [5.874, 8.872, 13.307], [9.176, 7.733, 6.081], [5.084, 4.227, 7.022], [10.095, 8.07, 7.378], [2.203, 3.553, 6.614], [0.196, 9.522, 7.733], [6.27, 3.27, 6.454], [4.989, 9.603, 8.447], [4.809, 2.644, 14.16], [9.394, 0.018, 7.647], [8.504, 3.765, 10.708], [4.618, 5.213, 9.753], [2.123, 1.965, 6.309], [2.035, 8.235, 13.72], [0.52, 8.497, 14.387], [3.185, 5.146, 10.516], [6.756, 10.362, 6.732], [8.835, 9.25, 5.463], [3.078, 7.25, 14.45], [7.174, 10.488, 11.691], [10.26, 2.956, 9.105], [2.582, 0.539, 6.897], [6.294, 7.138, 6.954], [3.164, 8.912, 10.089], [7.734, 7.048, 6.273], [2.652, 9.761, 13.474], [0.447, 1.809, 14.293], [9.802, 2.722, 13.678], [1.564, 0.848, 17.085], [10.488, 3.612, 12.457], [2.204, 0.596, 11.16], [10.331, 5.324, 7.885], [4.013, 3.375, 15.404], [0.418, 5.119, 10.358], [8.812, 2.551, 9.646], [5.968, 1.61, 14.557], [3.7, 4.014, 6.206], [5.302, 8.199, 9.282], [8.701, 4.905, 20.524], [1.736, 7.364, 23.03], [5.234, 0.68, 24.557], [10.486, 0.994, 22.731], [5.233, 3.488, 24.495], [3.476, 2.36, 18.902], [8.737, 2.113, 23.025], [5.212, 1.105, 19.126], [8.739, 2.406, 20.881], [1.734, 0.681, 24.552], [3.461, 3.752, 20.407], [1.694, 7.583, 12.253], [5.238, 8.741, 24.504], [5.237, 7.365, 23.034], [3.453, 7.728, 18.932], [5.182, 0.566, 17.066], [3.487, 10.029, 24.129], [1.714, 7.628, 20.892], [10.488, 10.031, 24.127], [5.177, 4.896, 20.643], [3.486, 0.995, 22.737], [8.736, 5.928, 24.555], [5.231, 5.927, 24.557], [6.99, 8.773, 22.552], [1.749, 1.138, 19.11], [10.486, 6.247, 22.735], [8.689, 1.208, 19.198], [6.883, 5.154, 18.834], [1.734, 5.927, 24.55], [3.486, 6.248, 22.735], [1.732, 3.488, 24.49], [6.985, 6.248, 22.742], [6.878, 2.399, 19.0], [3.479, 3.517, 22.54], [10.483, 4.777, 24.12], [5.287, 10.153, 20.573], [10.486, 8.768, 22.549], [0.122, 7.834, 18.708], [10.482, 3.818, 20.448], [3.482, 4.778, 24.121], [5.235, 2.113, 23.028], [3.481, 10.322, 18.83], [1.133, 3.987, 16.262], [6.987, 10.031, 24.133], [1.727, 4.934, 20.769], [1.735, 2.112, 23.021], [7.028, 9.018, 20.372], [1.739, 8.739, 24.499], [8.734, 3.489, 24.494], [10.481, 3.519, 22.536], [1.744, 6.354, 19.31], [5.213, 6.326, 19.108], [10.438, 9.033, 20.397], [8.719, 10.178, 20.673], [6.984, 3.522, 22.542], [6.986, 0.998, 22.744], [8.738, 8.74, 24.507], [9.208, 9.976, 15.376], [6.962, 7.663, 18.889], [6.984, 4.778, 24.126], [6.913, 3.801, 20.422], [3.492, 9.051, 20.46], [8.795, 7.632, 20.797], [8.741, 0.682, 24.554], [8.61, 6.333, 19.014], [0.085, 5.227, 18.882], [5.219, 7.612, 20.844], [10.366, 10.447, 18.823], [1.714, 2.392, 20.851], [3.494, 8.771, 22.547], [1.701, 10.155, 20.578], [8.737, 7.367, 23.035], [8.309, 8.044, 13.957], [8.6, 1.68, 17.111], [4.622, 0.133, 11.834], [9.007, 3.692, 14.69], [7.112, 10.402, 18.718], [5.168, 2.369, 20.892], [5.316, 3.946, 13.356], [6.914, 5.161, 12.511], [9.715, 3.968, 16.808], [0.346, 9.502, 16.882], [4.377, 5.636, 15.163], [8.845, 5.816, 17.079], [2.3, 8.731, 16.523], [7.1, 0.567, 16.155], [4.186, 8.836, 16.944], [6.395, 8.835, 15.769], [4.854, 6.654, 16.998], [2.097, 2.216, 15.549], [5.768, 8.472, 10.783], [8.621, 1.817, 12.958], [2.136, 6.998, 10.365], [10.471, 2.526, 18.889]]}, "structure_after_r2SCAN": {"cell_angstrom": [10.5, 10.5, 30.0], "elements": "O O O O O Si O Si O O O O Si O Si O Si O Si O O O O Si O Si Si Si O Si O O O Si O Si Si O Si Si O O Si O O Si O Si O O O O O O O Si Si O O O O Si O O O O O O Si O O Si O Hf O O O O Hf Hf O O Hf O O Hf O O Hf O Hf O O O O O Hf O Hf O O O O O O O Hf O O O Hf Hf Hf O O Hf O Hf Hf O O O Hf Hf Hf O O O O O O Hf Hf Hf O O Hf O O O O O O Hf O O O O O O O Gd Ce Gd Gd O O Ce Ce O O Gd O O Ce O", "tags": "0001011101010110011000000001011011100000001011011100110001011111101111011222212112112211212122221211222212212112211212122211112221121112111112121111111111111111111111", "positions_angstrom": [[1.98, 3.914, 8.202], [7.871, 2.614, 8.32], [5.545, 5.747, 6.824], [4.346, 6.842, 9.233], [4.013, 0.08, 6.244], [5.604, 9.757, 11.926], [5.87, 5.253, 10.798], [9.637, 4.797, 11.4], [9.98, 6.447, 5.443], [2.57, 5.336, 18.791], [4.756, 4.007, 8.592], [8.808, 1.18, 10.411], [0.583, 4.335, 8.932], [9.233, 9.969, 12.533], [6.324, 8.089, 14.393], [0.914, 9.46, 9.182], [7.845, 2.907, 6.705], [3.088, 1.877, 13.396], [2.254, 10.274, 9.763], [8.814, 4.104, 6.184], [8.344, 1.584, 5.87], [6.611, 7.559, 8.502], [1.002, 4.284, 5.789], [5.262, 9.753, 6.86], [1.362, 9.98, 6.668], [8.335, 0.04, 6.392], [10.143, 5.045, 6.283], [2.874, 0.534, 12.478], [5.351, 8.254, 6.237], [9.098, 9.139, 13.937], [5.822, 6.559, 14.195], [2.798, 0.661, 8.496], [8.832, 6.012, 11.959], [8.377, 0.703, 11.908], [5.504, 9.004, 13.324], [9.176, 7.733, 6.081], [5.084, 4.227, 7.022], [10.095, 8.07, 7.378], [2.203, 3.553, 6.614], [0.196, 9.522, 7.733], [6.27, 3.27, 6.454], [4.989, 9.603, 8.447], [4.41, 2.72, 14.108], [9.394, 0.018, 7.647], [8.496, 3.858, 10.619], [4.656, 5.188, 9.809], [2.123, 1.965, 6.309], [1.648, 8.348, 13.71], [0.077, 8.479, 14.238], [3.17, 5.165, 10.516], [6.756, 10.362, 6.732], [8.835, 9.25, 5.463], [2.686, 7.366, 14.457], [6.85, 10.74, 11.806], [10.26, 2.956, 9.105], [2.582, 0.539, 6.897], [6.294, 7.138, 6.954], [3.111, 8.944, 10.135], [7.734, 7.048, 6.273], [2.253, 9.859, 13.414], [-0.138, 2.311, 14.678], [9.401, 3.045, 13.64], [0.747, 1.068, 17.116], [10.319, 3.796, 12.479], [1.962, 0.666, 11.095], [10.331, 5.324, 7.885], [3.653, 3.448, 15.38], [0.421, 5.167, 10.336], [8.79, 2.596, 9.641], [5.531, 1.635, 14.497], [3.7, 4.014, 6.206], [5.33, 8.216, 9.305], [7.804, 4.978, 20.396], [0.883, 7.479, 22.882], [4.38, 0.796, 24.409], [9.632, 1.109, 22.583], [4.379, 3.603, 24.347], [2.64, 2.51, 18.72], [7.883, 2.229, 22.877], [4.344, 1.236, 18.968], [7.877, 2.514, 20.756], [0.88, 0.796, 24.404], [2.612, 3.878, 20.283], [1.494, 7.646, 12.202], [4.384, 8.856, 24.356], [4.384, 7.48, 22.886], [2.638, 7.865, 18.769], [4.393, 0.59, 16.938], [2.633, 10.144, 23.981], [0.892, 7.728, 20.756], [9.634, 10.146, 23.979], [4.329, 4.985, 20.564], [2.632, 1.11, 22.589], [7.883, 6.044, 24.407], [4.378, 6.042, 24.409], [6.136, 8.888, 22.404], [0.92, 1.242, 19.112], [9.632, 6.362, 22.587], [7.905, 1.322, 19.111], [5.982, 5.212, 18.735], [0.881, 6.042, 24.402], [2.632, 6.363, 22.587], [0.879, 3.603, 24.342], [6.132, 6.364, 22.594], [6.051, 2.442, 18.856], [2.626, 3.632, 22.392], [9.63, 4.892, 23.972], [4.509, 10.241, 20.332], [9.632, 8.883, 22.401], [-0.477, 8.032, 18.526], [9.624, 3.977, 20.342], [2.628, 4.893, 23.973], [4.381, 2.228, 22.88], [2.616, 10.477, 18.764], [0.624, 4.285, 16.464], [6.134, 10.146, 23.985], [0.882, 5.044, 20.616], [0.881, 2.228, 22.873], [6.238, 9.127, 20.23], [0.886, 8.854, 24.351], [7.881, 3.604, 24.346], [9.627, 3.634, 22.388], [0.907, 6.48, 19.178], [4.355, 6.42, 19.073], [9.634, 9.128, 20.273], [7.891, 10.282, 20.556], [6.13, 3.637, 22.394], [6.132, 1.114, 22.596], [7.884, 8.855, 24.359], [8.702, 10.039, 15.225], [6.091, 7.733, 18.794], [6.13, 4.894, 23.978], [6.043, 3.847, 20.296], [2.667, 9.153, 20.335], [7.996, 7.727, 20.586], [7.887, 0.797, 24.406], [7.677, 6.342, 18.892], [-0.812, 5.418, 18.813], [4.346, 7.727, 20.728], [9.582, 10.599, 18.782], [0.889, 2.527, 20.729], [2.641, 8.886, 22.399], [0.878, 10.247, 20.527], [7.884, 7.482, 22.887], [7.885, 8.044, 13.886], [7.916, 1.824, 17.005], [4.304, 0.183, 11.815], [8.359, 4.127, 14.301], [6.424, 10.457, 18.496], [4.301, 2.462, 20.728], [4.985, 4.02, 13.349], [6.894, 5.112, 12.785], [9.112, 4.06, 16.671], [-0.266, 9.644, 16.832], [3.992, 5.681, 15.098], [7.968, 5.748, 16.987], [1.738, 9.118, 16.182], [6.497, 0.57, 16.158], [3.566, 8.902, 16.843], [5.964, 8.828, 15.782], [4.171, 6.75, 16.954], [1.679, 2.492, 15.842], [5.742, 8.604, 10.793], [8.427, 1.977, 12.869], [2.16, 7.018, 10.403], [9.622, 2.699, 18.804]]}, "run_times": ["melt and quench of 2 cells with the learned potential PET-MAD, 64 runs (166 atoms): 2,301 to 6,951 s each on 4 vCPUs (AMD EPYC, Intel Xeon).", "r²SCAN relaxation in VASP, 128 runs (166 atoms): 1,410 to 22,341 s each on 16 vCPUs (AMD EPYC, Intel Xeon).", "HSE06 single point in VASP, 4 runs (166 atoms): 1,555 to 2,785 s each on 16 vCPUs (AMD EPYC, Intel Xeon)."]}